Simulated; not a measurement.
{"formula": "NiPtZn2", "space_group": "I4/mmm", "property": "plasma frequency and Fermi velocity", "method": {"name": "r²SCAN", "program": "The DFT code and BoltzTraP2 26.3.1", "known_error": "In our tests on 28 metals, its plasma frequencies missed the measured ones by 13% in the median and were mostly too high, most of all in the magnets Fe and FeSn, at 1.7 and 2.6 times the measured."}, "notes": ["BoltzTraP2 interpolated the bands from 330 irreducible k-points. The sums over the Fermi surface are at 300 K, without spin–orbit coupling. The plasma frequency is Drude's, unscreened. All electrons are taken to have one mean free path λ, which isn't calculated. Correlations that make electrons heavier are left out."], "structure": {"cell": {"a": 3.891, "c": 6.853}, "sites": [["Ni", "2a", 0, 0, 0], ["Pt", "2b", 0, 0, 0.5], ["Zn", "4d", 0, 0.5, 0.25]], "relaxed_in": "r²SCAN", "starting_structure": "a calculated one from the Open Quantum Materials Database"}, "values": {"plasma_frequency_eV": 6.78, "rms_fermi_velocity_1e5_m_per_s": 8.96, "resistivity_times_mean_free_path_1e-16_ohm_m2": 10.1, "lowest_plasma_frequency_eV": 5.87, "highest_plasma_frequency_eV": 8.31, "resistivity_times_mean_free_path_along_best_axis_1e-16_ohm_m2": 6.86, "resistivity_times_mean_free_path_along_worst_axis_1e-16_ohm_m2": 13.3}, "ground_state": {"method": "r²SCAN", "program": "dft", "energy_above_hull_meV_per_atom": 0, "magnetic_order": "none"}, "notes_on_the_results": {"notes": ["The plasma frequency is 5.87 eV in the ab plane and 8.31 along c, with a root mean square of 6.78. On their own k-mesh, these sums have 0.28 states per eV and atom at the Fermi level.", "The resistivity times λ is 13.3 × 10⁻¹⁶ Ω m² in the ab plane and 6.86 along c, with a harmonic mean of 10.1."]}, "run_times": {"this_property": ["r²SCAN single point with band energies, 3 runs (4 atoms, 800 k-points): from 8 s (bands at 163 k-points) to 11 s (bands at 320 k-points) on 4 vCPUs (AMD EPYC), summing to 30 s.", "BoltzTraP2, band interpolation and Boltzmann transport, 2 runs (4 atoms, 4 bands): 8 s (330 irreducible k-points) and 9 s (163 irreducible k-points) on 4 vCPUs (AMD EPYC).", "Together these used 3.1 vCPU-minutes."]}}